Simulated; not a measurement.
{"property": "hyperfine couplings of a paramagnetic defect, as ESR and ENDOR would see them", "host": "Hf₀.₅Zr₀.₅O₂ in hafnia's polar orthorhombic form, with Hf and Zr in alternate (001) planes", "formula": "HfZrO4", "defect": "N on a site of O next to Ta on a site of Hf", "symbol": "N_O–Ta_Hf", "charge": 1, "spin_S": "1/2", "lies_on": "site 2 of O's 4 kinds (2 Hf and 1 Zr at a mean 2.11 Å in the crystal)", "method": "Every coupling is calculated by DFT, and not measured, in the plane-wave PAW program VASP 6.6.1 (a patched build), with the tensors as in Szász, Hornos, Marsman and Gali (Phys. Rev. B 88, 075202). Each is under its method's name: the screened hybrid HSE06; DD-PBE0, an unscreened hybrid with a share of 1/ε∞ = 0.205 of exact exchange (with ε∞ from r²SCAN in our DFT code); the meta-GGA r²SCAN; or the GGA PBEsol. With less exact exchange a trapped carrier tends to spread further. The cell has 144 sites, on r²SCAN's lattice from our DFT code, with the Γ point alone, a cutoff of 400 eV and the PAW files Hf_sv, N, O, Ta_sv_GW and Zr_sv_GW. The starting structure and the spin came from an earlier search over sites, shapes and spins, in r²SCAN and HSE06 in our DFT code. HSE06 relaxed it at that spin, aiming at forces under 0.05 eV/Å. Each method was then made self-consistent at that one structure and spin, from HSE06's orbitals. The contact term includes VASP's perturbative term for the core's polarisation at N and O, which VASP finds with a GGA's potential in every method. It leaves out the frozen core's polarisation at Hf, Ta and Zr. No quadrupole coupling is given for Ta and Hf, as the field gradient there depends too much on the PAW file or on spin–orbit coupling. The calculation is scalar-relativistic, with no spin–orbit coupling, and so has no g shift and no orbital term. It has no vibrations either. Nuclear spins, moments and abundances are from EasySpin's table, after Stone (IAEA INDC(NDS)-0658 and 0650).", "lab_check": "For transition-metal guests' own nuclei, the method missed its check against 28 measured couplings: HSE06's median error in a coupling's size was 39%, with 8 within 30%. DD-PBE0's was 39%, r²SCAN's 51% and PBEsol's 48%. Even the 16 d³ and d⁵ ions of V to Fe, which have little orbital moment, were all too small in size in HSE06, by 30 to 57%. The 5 d⁷ and d⁸ ions of Co, Ni and Cu, whose orbital term is left out, were all too large, by 15 to 216%. For nuclei other than transition-metal guests' own, the method passed its check against 73 measured couplings of 45 centres: HSE06's median error in a coupling's size was 7%, with 65 within 30%. DD-PBE0's was 7%, r²SCAN's 10% and PBEsol's 19%. HSE06's median error in 16 measured quadrupole couplings' sizes was 8%, and 58 of 71 centres had the point group of their source's model. Signs weren't checked, and many of the measured values were read from abstracts or from others' tables. Another 8 measured centres have no finished calculation.", "known_error": "In tests in HSE06 on a few centres, the largest coupling of the atom with the most spin changed by up to 7% in a cell twice as large (5 centres, in SiC, AlN, Si₃N₄ and HfO₂), by up to 3% with a higher cutoff and finer grids (9 centres), and by under 1% when relaxed further (10). In the first two of those tests, weaker couplings changed by up to 11% and 6%. All of those were at the Γ point. For five more centres in smaller cells of InGaZnO₄, In₂O₃ and ZnO, three of them at a mean-value point, the higher cutoff and finer grids changed none by over 4%. In narrower gaps the spin reaches further, and the errors are larger: for Se⁺ in Si, in PBEsol, 512 sites on a mesh changed the nearest Si's coupling by about 20%, and a weaker one by over a factor of two. Each PAW file was tested on a few small radicals or free ions, against all-electron X2C in PySCF in the same functional, with the coupling's operator by our own code. Each isotope below has VASP's error in a for the worst test with s-like spin, and for the worst with pure p or d spin, whose a comes from polarisation alone, where there was such a test. Those errors are percentages of the all-electron HSE06 value, and a positive one lies on the side away from zero. With p or d spin, much of r²SCAN's and PBEsol's difference from HSE06 in a is this error in the core's treatment, so b and the atoms' spins compare the functionals more fairly. The field gradients weren't tested in that way. Quadrupole couplings of B, Zn, Ga, Ge and In may be somewhat off. Searching 61 defects again, with three times the random moves, found a lower state at 7 of their 183 stable charges (4%).", "definitions": "Couplings are for H = S·A·I, with the state's whole spin S, and include the sign of the isotope's magnetic moment. The isotropic part a is the contact term. The axial part b is half of the dipolar principal value of largest size, so an axial tensor has a + 2b along its axis and a − b across it. At g = 2, 28.0 MHz splits a line by 1 mT. Vzz is the electric field gradient's principal value of largest size, and η is |Vxx − Vyy|/|Vzz|. In the methods other than HSE06, b and Vzz are from the principal values whose axes lie nearest to HSE06's. An atom's spin is the net spin, in electrons, of all the space that is nearer to it than to any other atom, so a vacancy's is shared among its neighbours. The parts by angular momentum are those within its PAW sphere, which misses much of a diffuse orbital and can take in some of a neighbour's. Places are in Å from the defect's middle. They and the axes are in the Cartesian frame of the primitive cell below. A small v is a vacancy.", "notes": ["In the search this charge was never the lowest, at any Fermi level in the gap, so it would be seen only out of equilibrium, as after light or irradiation.", "No a is given in r²SCAN for Ta. In the other methods it may be well off too, through the PAW file. ", "A small a of Zr is rough, and wasn't used in finding the point group. The couplings were calculated with VASP's fine grid doubled. "], "structure_in_HSE06": {"in_words": "One N lies on a 3-fold site of O, with 1 Ta at 2.00 Å, 1 Hf at 2.25 Å, 1 Zr at 2.28 Å and 8 O at 2.63 to 2.88 Å. One Ta lies on a 7-fold site of Hf, with 1 N at 2.00 Å and 6 O at 2.01 to 2.17 Å. Those two atoms are 2.00 Å apart.", "atoms_as_element_x_y_z_spin": ["N -0.45 0.82 -0.35 0.83", "Ta 0.45 -0.82 0.35 -0.01", "O 1.42 -2.08 -0.89 0.00", "O -0.88 -1.73 1.58 0.00", "O 0.90 0.23 2.06 0.02", "O 2.11 0.22 -0.31 0.03", "O -1.11 -1.67 -0.87 0.04", "O 1.69 -2.09 1.59 0.00", "Hf -2.24 1.98 0.37 -0.01", "Zr 0.10 1.96 -2.25 -0.01", "O -1.17 3.29 -0.92 0.00", "O -3.08 0.29 -0.38 0.04", "O -1.73 0.98 2.20 0.00", "O -1.67 0.95 -2.93 0.02", "O 1.45 2.91 -0.92 0.02"]}, "spin_on_all_atoms_by_element": {"HSE06": {"Hf": 0.0, "N": 0.83, "O": 0.2, "Ta": -0.01, "Zr": -0.01}, "DD-PBE0": {"Hf": 0.0, "N": 0.82, "O": 0.2, "Ta": -0.01, "Zr": -0.01}, "r²SCAN": {"Hf": 0.0, "N": 0.81, "O": 0.22, "Ta": -0.01, "Zr": -0.01}, "PBEsol": {"Hf": 0.0, "N": 0.73, "O": 0.28, "Ta": -0.01, "Zr": -0.01}}, "isotopes": {"¹⁴N": {"I": "1", "γ/2π_MHz/T": 3.078, "Q_barn": 0.02044, "natural_abundance_percent": 99.632, "tests_on_radicals": {"with s-like spin": {"all_electron_a_in_HSE06_MHz": 127, "VASP's_error_percent": {"HSE06": 2, "r²SCAN": 13, "PBEsol": 5}}, "with pure p spin": {"all_electron_a_in_HSE06_MHz": 26.2, "VASP's_error_percent": {"HSE06": 6, "r²SCAN": 67, "PBEsol": 22}}, "VASP's_error_in_b_in_HSE06_percent": 3}}, "¹⁸¹Ta": {"I": "7/2", "γ/2π_MHz/T": 5.163, "Q_barn": 3.17, "natural_abundance_percent": 99.988, "tests_on_radicals": {"with pure d spin": {"all_electron_a_in_HSE06_MHz": -978, "VASP's_error_percent": {"HSE06": 28, "r²SCAN": 41, "PBEsol": 19}}}}, "¹⁷O": {"I": "5/2", "γ/2π_MHz/T": -5.774, "Q_barn": -0.0256, "natural_abundance_percent": 0.038, "tests_on_radicals": {"with s-like spin": {"all_electron_a_in_HSE06_MHz": -275, "VASP's_error_percent": {"HSE06": 3, "r²SCAN": 15, "PBEsol": 6}}, "with pure p spin": {"all_electron_a_in_HSE06_MHz": -58.8, "VASP's_error_percent": {"HSE06": 5, "r²SCAN": 69, "PBEsol": 19}}, "VASP's_error_in_b_in_HSE06_percent": 2}}, "¹⁷⁷Hf": {"I": "7/2", "γ/2π_MHz/T": 1.728, "Q_barn": 3.37, "natural_abundance_percent": 18.6, "tests_on_radicals": {"with pure d spin": "none", "with s-like spin": {"all_electron_a_in_HSE06_MHz": 511, "VASP's_error_percent": {"HSE06": 10, "r²SCAN": 10, "PBEsol": 12}}, "VASP's_error_in_b_in_HSE06_percent": -7}}, "⁹¹Zr": {"I": "5/2", "γ/2π_MHz/T": -3.975, "Q_barn": -0.176, "natural_abundance_percent": 11.22, "tests_on_radicals": {"with pure d spin": {"all_electron_a_in_HSE06_MHz": 241, "VASP's_error_percent": {"HSE06": 16, "r²SCAN": 58}}, "with s-like spin": {"all_electron_a_in_HSE06_MHz": -255, "VASP's_error_percent": {"HSE06": -12, "r²SCAN": -9, "PBEsol": -10}}, "VASP's_error_in_b_in_HSE06_percent": 0}}}, "about_the_shells": "No symmetry was imposed on the runs. The approximate point group has those of the crystal's operations that keep the nearby atoms within 0.07 Å (0.2 Å in a flexible network, if its bonds match), and the main spins and their couplings within 15%, in HSE06 or on a mesh if one was run. Spins and tensors are averaged over it, since the supercell and its k-point often have less symmetry than the defect. Where they split like nuclei by more than that, the group found is too low. A shell is the nuclei of one element that lie about as far from the defect's middle and whose principal values match within about 5% of the largest, by symmetry or by chance. Its values are their mean, and its place, neighbours and axis are those of one of them. Only the defect's own atoms, those with the most spin and the most strongly coupled are given, and none that lies nearly as close to the defect's image in the next cell. The values are for one frozen structure, whose spin can be gathered on fewer atoms than ESR finds. A real centre that hops or tunnels between like distortions shows their average, and one on another of the host's sites may differ.", "approximate_point_group": "C1", "shells": [{"nucleus": "¹⁴N", "count": 1, "role": "the defect's own and the one with the most spin in HSE06", "place_Å": "-0.45 0.82 -0.35", "neighbours": "1 Ta at 2.00 Å, 1 Hf at 2.25 Å and 1 Zr at 2.28 Å", "spin_on_each_atom": {"HSE06": 0.83, "DD-PBE0": 0.819, "r²SCAN": 0.807, "PBEsol": 0.732}, "spin_in_its_sphere_in_HSE06": {"s": 0.018, "p": 0.525}, "isotropic_a_MHz": {"HSE06": 21.1, "DD-PBE0": 19.7, "r²SCAN": 45.1, "PBEsol": 16.0}, "core's_part_of_a_in_HSE06_MHz": -38.0, "axial_b_MHz": {"HSE06": 36.9, "DD-PBE0": 36.7, "r²SCAN": 36.8, "PBEsol": 32.5}, "principal_values_in_HSE06_MHz": [95.0, -16.4, -15.3], "axis_of_b_in_HSE06": "0.72 0.59 0.37", "quadrupole_coupling_eQVzz/h_MHz": {"HSE06": 5.58, "DD-PBE0": 5.56, "r²SCAN": 5.43, "PBEsol": 5.1}, "η_in_HSE06": 0.08}, {"nucleus": "¹⁸¹Ta", "count": 1, "role": "the defect's own", "place_Å": "0.45 -0.82 0.35", "from_the_nearest_atom_with_the_most_spin_Å": 2.0, "neighbours": "1 N at 2.00 Å and 6 O at 2.01 to 2.17 Å", "spin_on_each_atom": {"HSE06": -0.012, "DD-PBE0": -0.011, "r²SCAN": -0.014, "PBEsol": -0.008}, "spin_in_its_sphere_in_HSE06": {"s": -0.021, "d": -0.015, "f": 0.005}, "isotropic_a_MHz": {"HSE06": -83.1, "DD-PBE0": -80.2, "PBEsol": -73.0}, "axial_b_MHz": {"HSE06": 2.37, "DD-PBE0": 2.33, "r²SCAN": 2.11, "PBEsol": 2.11}, "principal_values_in_HSE06_MHz": [-86.5, -84.5, -78.4], "axis_of_b_in_HSE06": "0.63 0.67 0.40"}, {"nucleus": "¹⁷O", "count": 1, "place_Å": "-1.11 -1.67 -0.87", "from_the_nearest_atom_with_the_most_spin_Å": 2.63, "neighbours": "1 Ta at 2.15 Å, 2 Zr at 2.17 to 2.31 Å, 1 Hf at 2.18 Å and 1 O at 2.46 Å", "spin_on_each_atom": {"HSE06": 0.044, "DD-PBE0": 0.045, "r²SCAN": 0.046, "PBEsol": 0.052}, "spin_in_its_sphere_in_HSE06": {"s": 0.002, "p": 0.037}, "isotropic_a_MHz": {"HSE06": -19.1, "DD-PBE0": -18.4, "r²SCAN": -20.6, "PBEsol": -14.8}, "core's_part_of_a_in_HSE06_MHz": 5.91, "axial_b_MHz": {"HSE06": -7.55, "DD-PBE0": -7.67, "r²SCAN": -7.95, "PBEsol": -8.31}, "principal_values_in_HSE06_MHz": [-34.1, -11.6, -11.4], "axis_of_b_in_HSE06": "0.16 0.98 0.10", "quadrupole_coupling_eQVzz/h_MHz": {"HSE06": -2.63, "DD-PBE0": -2.61, "r²SCAN": -2.59, "PBEsol": -2.48}, "η_in_HSE06": 0.37}, {"nucleus": "¹⁷O", "count": 1, "place_Å": "-3.08 0.29 -0.38", "from_the_nearest_atom_with_the_most_spin_Å": 2.68, "neighbours": "2 Hf at 2.03 to 2.16 Å and 1 Zr at 2.15 Å", "spin_on_each_atom": {"HSE06": 0.037, "DD-PBE0": 0.039, "r²SCAN": 0.042, "PBEsol": 0.053}, "spin_in_its_sphere_in_HSE06": {"s": 0.002, "p": 0.032}, "isotropic_a_MHz": {"HSE06": -12.3, "DD-PBE0": -11.8, "r²SCAN": -14.2, "PBEsol": -9.73}, "core's_part_of_a_in_HSE06_MHz": 5.26, "axial_b_MHz": {"HSE06": -6.55, "DD-PBE0": -6.77, "r²SCAN": -7.31, "PBEsol": -8.46}, "principal_values_in_HSE06_MHz": [-25.4, -5.75, -5.71], "axis_of_b_in_HSE06": "1.00 -0.02 -0.03", "quadrupole_coupling_eQVzz/h_MHz": {"HSE06": 1.79, "DD-PBE0": 1.74, "r²SCAN": 1.64, "PBEsol": 1.54}, "η_in_HSE06": 0.37}, {"nucleus": "¹⁷O", "count": 1, "place_Å": "2.11 0.22 -0.31", "from_the_nearest_atom_with_the_most_spin_Å": 2.64, "neighbours": "1 Ta at 2.07 Å, 1 Hf at 2.08 Å and 1 Zr at 2.20 Å", "spin_on_each_atom": {"HSE06": 0.035, "DD-PBE0": 0.037, "r²SCAN": 0.041, "PBEsol": 0.053}, "spin_in_its_sphere_in_HSE06": {"s": 0.001, "p": 0.031}, "isotropic_a_MHz": {"HSE06": -8.04, "DD-PBE0": -7.68, "r²SCAN": -9.73, "PBEsol": -6.12}, "core's_part_of_a_in_HSE06_MHz": 5.12, "axial_b_MHz": {"HSE06": -6.39, "DD-PBE0": -6.65, "r²SCAN": -7.32, "PBEsol": -8.71}, "principal_values_in_HSE06_MHz": [-20.8, -1.77, -1.52], "axis_of_b_in_HSE06": "0.87 -0.50 0.03", "quadrupole_coupling_eQVzz/h_MHz": {"HSE06": 1.92, "DD-PBE0": 1.84, "r²SCAN": 1.66, "PBEsol": 1.38}, "η_in_HSE06": 0.89}, {"nucleus": "¹⁷⁷Hf", "count": 1, "place_Å": "-2.24 1.98 0.37", "from_the_nearest_atom_with_the_most_spin_Å": 2.25, "neighbours": "6 O at 2.03 to 2.24 Å and 1 N at 2.25 Å", "spin_on_each_atom": {"HSE06": -0.006, "DD-PBE0": -0.006, "r²SCAN": -0.008, "PBEsol": -0.005}, "spin_in_its_sphere_in_HSE06": {"d": -0.008}, "isotropic_a_MHz": {"HSE06": -15.6, "DD-PBE0": -15.1, "r²SCAN": -17.3, "PBEsol": -13.2}, "axial_b_MHz": {"HSE06": -0.59, "DD-PBE0": -0.57, "r²SCAN": -0.65, "PBEsol": -0.43}, "principal_values_in_HSE06_MHz": [-16.7, -15.3, -14.7], "axis_of_b_in_HSE06": "0.88 -0.48 -0.03"}, {"nucleus": "¹⁷O", "count": 1, "place_Å": "-1.67 0.95 -2.93", "from_the_nearest_atom_with_the_most_spin_Å": 2.86, "neighbours": "2 Zr at 2.03 to 2.15 Å and 1 Hf at 2.14 Å", "spin_on_each_atom": {"HSE06": 0.018, "DD-PBE0": 0.018, "r²SCAN": 0.019, "PBEsol": 0.023}, "spin_in_its_sphere_in_HSE06": {"s": 0.001, "p": 0.015}, "isotropic_a_MHz": {"HSE06": -6.98, "DD-PBE0": -6.8, "r²SCAN": -7.82, "PBEsol": -6.1}, "core's_part_of_a_in_HSE06_MHz": 2.49, "axial_b_MHz": {"HSE06": -3.28, "DD-PBE0": -3.36, "r²SCAN": -3.54, "PBEsol": -3.85}, "principal_values_in_HSE06_MHz": [-13.5, -3.74, -3.66], "axis_of_b_in_HSE06": "0.34 -0.02 0.94", "quadrupole_coupling_eQVzz/h_MHz": {"HSE06": 1.85, "DD-PBE0": 1.81, "r²SCAN": 1.71, "PBEsol": 1.62}, "η_in_HSE06": 0.85}, {"nucleus": "⁹¹Zr", "count": 1, "place_Å": "0.10 1.96 -2.25", "from_the_nearest_atom_with_the_most_spin_Å": 2.28, "neighbours": "6 O at 2.03 to 2.26 Å and 1 N at 2.28 Å", "spin_on_each_atom": {"HSE06": -0.007, "DD-PBE0": -0.007, "r²SCAN": -0.008, "PBEsol": -0.005}, "spin_in_its_sphere_in_HSE06": {"s": -0.002, "d": -0.007}, "isotropic_a_MHz": {"HSE06": 9.11, "DD-PBE0": 8.66, "r²SCAN": 9.79, "PBEsol": 7.42}, "axial_b_MHz": {"HSE06": -0.38, "DD-PBE0": -0.39, "r²SCAN": -0.38, "PBEsol": -0.41}, "principal_values_in_HSE06_MHz": [9.82, 9.17, 8.35], "quadrupole_coupling_eQVzz/h_MHz": {"HSE06": -24.3, "DD-PBE0": -24.2, "r²SCAN": -23.8, "PBEsol": -23.2}, "η_in_HSE06": 0.54}], "agreement_between_methods": {"about": "Each is against HSE06. The overlap is 1 − Σ|s − s′|/Σ(|s| + |s′|) over all atoms, and is 1 where their spins are the same. The counts and the mean are over the shells above that have a principal value of 5 MHz or more in HSE06, and the mean is of the changes' sizes, in the principal value whose axis lies nearest to that of HSE06's largest. DD-PBE0 has nearly HSE06's share of exact exchange in this host, so their agreement is little test.", "DD-PBE0": {"overlap_of_the_atoms'_spins": 0.99, "shells_with_the_same_sign_of_a": "8 of 8", "same_strongest_shell": true, "mean_change_in_the_largest_principal_value_percent": 2}, "r²SCAN": {"overlap_of_the_atoms'_spins": 0.97, "shells_with_the_same_sign_of_a": "7 of 7", "same_strongest_shell": true, "mean_change_in_the_largest_principal_value_percent": 13}, "PBEsol": {"overlap_of_the_atoms'_spins": 0.91, "shells_with_the_same_sign_of_a": "8 of 8", "same_strongest_shell": true, "mean_change_in_the_largest_principal_value_percent": 11}}, "host_crystal": {"space_group": "Pc", "primitive_cell_Å": ["0.0000 5.0511 0.0000", "-0.0077 0.0000 5.0781", "5.2654 0.0000 -0.0080"], "supercell_matrix": [[-2, 1, -1], [1, -2, -1], [-1, -2, 1]], "nearest_image_Å": 12.5}, "run_times": ["a rough start in PBEsol or PBEsol+U, an HSE06 relaxation, and the couplings in HSE06 and then in the three other methods, in VASP (144 atoms): 11,290 s on 16 vCPUs (AMD EPYC)."]}